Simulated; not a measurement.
{"formula": "Ca3In2Si3O12", "space_group": "Ia-3d", "property": "point defect", "of": {"defect": "In on Ca's site"}, "method": {"name": "DD-RSH-CAM supercell at one k-point, with the atoms held where r²SCAN left them after a search in PBEsol, and corrected for its size", "program": "VASP 6.6.1, with our DFT code for the band gap and the permittivities, and pydefect 0.10.1 for the correction"}, "notes": ["Charges from +1 to −1 were calculated, in a supercell of 80 atoms whose images lie 10.7 Å apart. There, at one mean-value k-point, away from Γ, VASP relaxed eleven defect structures with PBEsol, and then, with r²SCAN, the best at each charge that the defect held. A relaxation stops, often at its first step in the second functional, once it is predicted to gain under 4 meV more in the first or 8 meV in the second, and that gain is counted. One that runs out of steps may have up to 50 meV left. The size correction (after Kumagai and Oba) uses a static permittivity of 9.6.", "Only the nearest neighbours are listed, so longer bonds may be left out.", "In our tests on nine oxides of Zn, Cd or main-group metals, DD-RSH-CAM's gap was always wider than the measured one, by 0.7 eV on average. So this gap may be too wide, and levels may lie nearer one edge or both than is given.", "The remaining notes are on the crystal's structure and ground state.", "The gap in r²SCAN is typically 20 to 30% too narrow, by our tests."], "values": {"host_band_gap_eV": 7.53, "stable_charges": [1, -1], "further_charges_may_be_stable": true, "transition_levels": [{"charges": "+1/-1", "above_valence_band_eV": 5.62, "below_conduction_band_eV": 1.91}]}, "structure": {"cell": {"a": 12.331}, "sites": [["Ca", "24c", 0.125, 0, 0.25], ["In", "16a", 0, 0, 0], ["Si", "24d", 0.375, 0, 0.25], ["O", "96h", 0.0404, 0.0528, 0.6611]], "relaxed_in": "r²SCAN", "starting_structure": "a calculated one from the Materials Project"}, "ground_state": {"method": "r²SCAN", "program": "our DFT code", "energy_above_hull_meV_per_atom": 0, "magnetic_order": "none"}, "notes_on_the_results": {"notes": ["VASP then ran DD-RSH-CAM on three of the defect's structures and on the perfect cell, with the atoms held. Those are the states that were stable in r²SCAN or might become so, and the hybrid hasn't tested any other charge. The valence-band top is the perfect cell's highest level, moved by r²SCAN's step from its k-point to the true top, and the gap of 7.5 eV is DD-RSH-CAM's by our DFT code. DD-RSH-CAM's share of exact exchange falls from 100% at short range to 31% at long range, which is the inverse of the crystal's electronic permittivity, and is half way between at 0.3 Å.", "As the Fermi level rises through the gap, the defect's charge goes from +1 to −1. (+1/−1) lies 5.62 eV above the valence-band top and 1.91 eV below the conduction-band bottom. It takes more than one electron at once, but there the charge 0 lies 0.05 eV higher, so near that a negative U isn't shown.", "Counting from the valence-band top, the study from r²SCAN's energies, in HSE06's gap of 5.7 eV, has (+1/0) at 4.38 eV; (0/−1) at 4.39 eV. That puts (+1/0) 1.28 eV and (0/−1) 1.28 eV below HSE06's conduction-band bottom.", "At a charge of +1, it has 8 O at 2.29 to 2.46 Å, where Ca had 8 O at 2.41 to 2.52 Å. At a charge of −1, it has 8 O at 2.60 to 2.66 Å, where Ca had 8 O at 2.41 to 2.52 Å."], "on_the_method": {"known_error": "This sort of defect wasn't checked systematically, but donors' levels deeper than 0.1 eV were 0.4 eV from measured ones on average, and anion vacancies' 0.2 eV."}}, "run_times": {"this_property": ["Our DFT code, r²SCAN DFPT permittivity and Born charges with their ground state (80 atoms, 3×3×3 k-mesh, further k-points of its own for the field's response): 98 s on 16 vCPUs (AMD EPYC).", "Our DFT code, RPA@r²SCAN dielectric matrix at one q-point with its ground state (80 atoms, 1 k-point, 3,911 empty bands, 100 eV screening cutoff): 5.0 min on 16 vCPUs (AMD EPYC).", "Our DFT code, DD-RSH-CAM single point (80 atoms, 2×2×2 k-mesh): 3.7 min on 32 vCPUs (AMD EPYC).", "Our DFT code, r²SCAN single point (80 atoms, 3×3×3 k-mesh): 11 s on 16 vCPUs (AMD EPYC).", "Our DFT code, HSE06 single point (80 atoms, 2×2×2 k-mesh): 2.9 min on 32 vCPUs (AMD EPYC).", "Our DFT code, r²SCAN single point with band energies (80 atoms, 3×3×3 k-mesh, bands at 4 k-points): 12 s on 16 vCPUs (AMD EPYC).", "Our DFT code, r²SCAN DFPT Γ-point phonons, permittivity and Born charges with their ground state (80 atoms, 3×3×3 k-mesh, further k-points of its own for the field's response): 5.4 min on 16 vCPUs (AMD EPYC).", "pydefect, finite-size charge corrections, 12 runs: 2 to 3 s each on 4 vCPUs (AMD EPYC), summing to 28 s.", "Its runs, timed or not, include those on the perfect crystal, and the semilocal search for the defect's structures."]}}